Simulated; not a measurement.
{"formula": "AgCdInSe3", "space_group": "Cm", "property": "spin–orbit splittings at the band edges", "method": {"name": "r²SCAN with spin–orbit coupling", "program": "dft", "known_error": "In our tests on 11 semiconductors with no atom heavier than tellurium, r²SCAN's split-off energies were typically 5% under the measured ones (in Carrier and Wei, arXiv:cond-mat/0403409), while its gaps are usually too narrow, and its spin splittings have had only one test against measurement (Sakano et al., arXiv:1205.3005)."}, "notes": ["The bands, and so the gap, were made self-consistent with spin–orbit coupling, with no atom moved.", "The remaining notes are on the crystal's structure and ground state.", "r²SCAN+rVV10 puts Cu's and Ag's filled d levels too high, so such a compound's gap is typically 0.6 to 1.1 eV too narrow, and can close."], "caution": "Some of these results are doubtful; see the notes after them.", "values": {"r²SCAN_gap_without_the_coupling_eV": 0.22, "r²SCAN_gap_with_the_coupling_eV": 0.2, "valence_top_at": "Γ", "conduction_bottom_at": "Γ", "valence_spin_splitting_meV": 2, "valence_spin_splitting_coefficient_α_eV_Å": 0.24, "conduction_spin_splitting_meV": 1, "conduction_spin_splitting_coefficient_α_eV_Å": 0.22}, "structure": {"cell": {"a": 14.226, "b": 4.26, "c": 6.13, "beta": 115.66}, "sites": [["Ag", "2a", 0, 0, 0], ["Cd", "2a", 0.3338, 0, 0.3316], ["In", "2a", 0.662, 0, 0.6448], ["Se", "2a", 0.1647, 0, 0.9035], ["Se", "2a", 0.498, 0, 0.2452], ["Se", "2a", 0.8305, 0, 0.5821]], "relaxed_in": "r²SCAN+rVV10", "starting_structure": "a calculated one, made by putting other elements into a structure from the Materials Project or the Crystallography Open Database and relaxing it with the learned potential PET-OMat"}, "ground_state": {"method": "r²SCAN+rVV10", "program": "dft", "energy_above_hull_meV_per_atom": 14, "magnetic_order": "none"}, "notes_on_the_results": {"notes": ["r²SCAN's gap with the coupling, 0.20 eV, is well under HSE06's with spin–orbit coupling, 0.71, which can make the spin splittings many times too large.", "Without the coupling, neither edge is a threefold level that lies clear of the other bands, so no split-off energy is given.", "Spins at the valence edge: the band's two branches lie 1.9 meV apart. The edge lies 0.012 Å⁻¹ from Γ, where time reversal makes them meet, and under 1 meV higher than the band there. Near Γ they part by 2αk, with a linear coefficient α of 0.24 eV Å along [0 1 0], 0.08 along [3 0 1], and next to nothing at right angles to both. The spins keep mostly to one axis, along [3 0 −1]. Their component along it makes up 90% of their squared length, with each direction of k weighted by its splitting squared.", "Spins at the conduction edge: the band's two branches lie within 1 meV of each other. Near Γ they part by 2αk, with a linear coefficient α of 0.22 eV Å roughly across [0 0 1] and next to nothing along it. The spins circle round the point at right angles to k, in Rashba's pattern. Their component along any one axis makes up at most 52% of their squared length, with each direction of k weighted by its splitting squared."]}, "run_times": {"this_property": ["r²SCAN single point, 2 runs (6 atoms): 7 s (60 k-points) and 13 s (243 k-points) on 4 vCPUs (AMD EPYC).", "r²SCAN single point with band energies (6 atoms, 135 k-points, bands at 205 k-points): 9 s on 16 vCPUs (AMD EPYC).", "r²SCAN single point with band energies, 2 runs (6 atoms, 135 k-points): 11 s (bands at 10 k-points) and 26 s (bands at 5 k-points) on 4 vCPUs.", "r²SCAN+SOC single point with band energies (6 atoms, 120 k-points, with a search for the band edges): 3.2 min on 16 vCPUs (Intel Xeon).", "Together these used 57 vCPU-minutes."]}}